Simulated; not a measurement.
{"formula": "Ce2PtGa", "space_group": "Amm2", "property": "magnetic ground state among collinear orders", "method": {"name": "r²SCAN", "program": "dft", "known_error": "On compounds of Ce, Yb and the actinides in our tests, it told rightly whether a magnet has a net moment or is an antiferromagnet in 29 of 41, and gave moments to 30 of 43 that have no magnetic order. Its competing phases and elements may have used any of our builds. Put on one zero, their energies agreed within 0.13 meV per atom in nine of ten, but about one magnetic run in fifty ended in another state."}, "notes": ["The moments are spins alone, and a site's is that within a sphere whose radius is about 0.4 of its atom's shortest bond.", "A label such as Ce1 counts that element's sites, in the structure's order.", "The values with spin–orbit coupling rest on a further run, with no atom moved and the spins started along c. All the others leave it out. A small change in Ce's spin doesn't show that the coupling matters little.", "r²SCAN leaves the 4f electron of trivalent Ce at the Fermi level, which can make an insulator a metal. A partly filled 4f shell has several states in r²SCAN, and a calculation can end in one that is up to 0.1 eV per atom above the lowest.", "r²SCAN can give a metal moments that are too large, or that the real one lacks, and can choose the wrong order.", "The moment on Ce is the spin alone, without the orbital moment, which opposes the spin and is usually larger."], "caution": "Some of these results are doubtful; see the notes after them.", "structure": {"cell": {"a": 4.361, "b": 4.122, "c": 11.084}, "sites": [["Ce", "2a", 0, 0, 0], ["Ce", "2b", 0.5, 0, 0.2847], ["Pt", "2a", 0, 0, 0.7206], ["Ga", "2b", 0.5, 0, 0.573]], "relaxed_in": "r²SCAN", "starting_structure": "a calculated one from the Open Quantum Materials Database"}, "values": {"magnetic_order": "antiferromagnetic", "kind_of_order_is_decided_in_this_method": true, "net_moment_μB_per_formula_unit": 0.0, "site_moments_μB": {"Ce1": [0.97, -0.97], "Ce2": [0.9, -0.9]}, "with_spin_orbit": {"sizes_of_spin_moments_μB": {"Ce": 0.9}}, "without_it_on_the_same_k_points": {"sizes_of_spin_moments_μB": {"Ce": 0.93}}, "list_of_orders": [{"order": "the ground state's order (spins opposed in 1/3 of the Ce1–Ce2 pairs at 3.84 Å, none of the Ce1–Ce1 pairs at 4.09 Å, all at 5.95 Å and none at 5.98 Å)", "energy_meV_per_magnetic_atom": -4.2}, {"order": "spins opposed in half of the Ce1–Ce2 pairs at 3.84 Å, none of the Ce1–Ce1 pairs at 4.09 Å, none at 5.95 Å and all at 5.98 Å", "energy_meV_per_magnetic_atom": -0.9}, {"order": "parallel spins", "energy_meV_per_magnetic_atom": 0}, {"order": "spins opposed in all of the Ce1–Ce2 pairs at 3.84 Å, none of the Ce1–Ce1 pairs at 4.09 Å, none at 5.95 Å and none at 5.98 Å", "energy_meV_per_magnetic_atom": 8.7}]}, "ground_state": {"method": "r²SCAN", "program": "dft", "energy_above_hull_meV_per_atom": 45}, "notes_on_the_results": {"notes": ["By their coarse meshes of k-points, the list's energies can be several meV off.", "Spins are opposed in 1/3 of the Ce1–Ce2 pairs at 3.83 Å and in none of the Ce1–Ce1 pairs at 4.12 Å. The spins form (001) layers 2.4 to 3.2 Å apart, two up and two down.", "This is the lowest state found from ten collinear starts. The list's distances and energies, per Ce, are from rougher runs with fewer k-points, on the structure relaxed from parallel spins. With the two compared states relaxed and with the full k-points, this state lies 4.8 meV per Ce below parallel spins. The list leaves out further states, from +1.0 up."]}}